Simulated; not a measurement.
{"formula": "LiZnP", "space_group": "F-43m", "property": "an insulator's gap by self-consistent GW, the same whatever the starting functional", "method": {"name": "QSGW, starting from the crystal as relaxed in r²SCAN", "program": "VASP 6.6.1; our DFT code", "as_run": ["QSGW, by VASP on top of our DFT code's G₀W₀, on the structure that r²SCAN relaxed in our DFT code, without spin–orbit coupling or phonons. Starting from HSE06, the levels and orbitals are iterated in both G and the screening."], "by_quantity": ["band gap, least direct gap: QSGW"], "in_general": "Quasiparticle self-consistent GW iterates the levels and orbitals until they reproduce themselves, so it doesn't depend on the starting functional. Its screening lacks the attraction between electrons and holes and is too weak, so its gaps were 0.55 eV wider than measured ones on average over 154 crystals (Großmann and colleagues, 2025). Spin–orbit coupling and phonons, which both narrow gaps, are left out. Our DFT code calculates the first step and VASP the further cycles. Our own scripts extrapolate the first step in plane waves and k-points, add the cycles' change, corrected for their coarse mesh, and interpolate onto denser bands."}, "notes": ["QSGW, by VASP on top of our DFT code's G₀W₀, on the structure that r²SCAN relaxed in our DFT code, without spin–orbit coupling or phonons. Starting from HSE06, the levels and orbitals are iterated in both G and the screening."], "values": {"band_gap_by_QSGW_in_eV": 2.4, "least_direct_gap_by_QSGW_in_eV": 2.95}, "structure": {"cell": {"a": 5.705}, "sites": [["Li", "4a", 0, 0, 0], ["Zn", "4b", 0.5, 0.5, 0.5], ["P", "4c", 0.25, 0.25, 0.25]], "relaxed_in": "r²SCAN", "starting_structure": "a measured one from the Crystallography Open Database"}, "notes_on_the_results": {"notes": ["Band gap by QSGW: 2.40 eV, indirect, from Γ to X. The least direct gap is 2.95 eV, at Γ.", "Between the two edge states HSE06 gives a gap of 1.88 eV, one step of GW from it gives 2.27 and QSGW gives 2.40."], "on_the_method": {"caveats": ["The numerical error is about ±0.10 eV, its largest part from the first step's extrapolations."], "uncertainty_of_the_calculation": {"band gap": "0.1 eV"}}}, "run_times": {"this_calculation": ["Our DFT code, G₀W₀@HSE06 quasiparticle energies with their ground state, 2 runs (3 atoms, 115 bands, 100 eV screening cutoff): 8 s (4×4×4 k-mesh) and 11 s (128 k-points) on 4 vCPUs (AMD EPYC).", "Our DFT code, G₀W₀@r²SCAN quasiparticle energies with their ground state, 4 runs (3 atoms, 2×2×2 k-mesh): from 4 s (115 bands, 100 eV screening cutoff) to 16 s (1,563 bands, 600 eV screening cutoff) on 4 vCPUs (AMD EPYC), summing to 32 s.", "Our DFT code, r²SCAN single point with band energies (3 atoms, 6×6×6 k-mesh, bands at 9 k-points): 3 s on 4 vCPUs (AMD EPYC)."]}}